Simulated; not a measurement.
{"formula": "Sb2TeCl", "space_group": "R-3m", "property": "spin–orbit splittings at the band edges", "method": {"name": "r²SCAN with spin–orbit coupling", "program": "dft", "known_error": "In our tests on 11 semiconductors with no atom heavier than tellurium, r²SCAN's split-off energies were typically 5% under the measured ones (in Carrier and Wei, arXiv:cond-mat/0403409), while its gaps are usually too narrow, and its spin splittings have had only one test against measurement (Sakano et al., arXiv:1205.3005)."}, "notes": ["The bands, and so the gap, were made self-consistent with spin–orbit coupling, with no atom moved.", "The remaining notes are on the crystal's structure and ground state.", "Without spin–orbit coupling, a narrow gap in r²SCAN+rVV10 of a compound of Sb, Te, Hg or Tl can be too wide as well as too narrow."], "caution": "The crystal's structure or ground state is in some doubt; see the notes after the results.", "values": {"r²SCAN_gap_without_the_coupling_eV": 0.06, "r²SCAN_gap_with_the_coupling_eV": 0.0}, "structure": {"cell": {"a": 4.172, "c": 51.402}, "sites": [["Sb", "6c", 0, 0, 0.0649], ["Sb", "6c", 0, 0, 0.182], ["Te", "6c", 0, 0, 0.3019], ["Cl", "6c", 0, 0, 0.4293]], "relaxed_in": "r²SCAN+rVV10", "starting_structure": "a calculated one, made by putting other elements into a structure from the Materials Project or the Crystallography Open Database and relaxing it with the learned potential PET-OMat"}, "ground_state": {"method": "r²SCAN+rVV10", "program": "dft", "energy_above_hull_meV_per_atom": 36, "magnetic_order": "none"}, "notes_on_the_results": {"notes": ["With the coupling any gap is under 0.05 eV in this functional, so there are no band edges to tell of.", "The remaining notes are on the crystal's structure and ground state.", "The crystal's relaxation moved far from the starting structure.", "Spin–orbit coupling takes the ground state's density of states at the Fermi level from 0.00 to 0.04 per eV per atom."]}, "run_times": {"this_property": ["r²SCAN single point, 2 runs (8 atoms): 7 s (49 k-points) and 11 s (196 k-points) on 4 vCPUs (Intel Xeon).", "r²SCAN single point with band energies, 3 runs (8 atoms, 121 k-points): from 9 s (bands at 3 k-points) to 19 s (bands at 73 k-points) on 4 vCPUs (Intel Xeon), summing to 37 s.", "r²SCAN+SOC single point with band energies (8 atoms, 100 k-points, with a search for the band edges over many further k-points): 21 s on 16 vCPUs (Intel Xeon).", "Together these used 9.3 vCPU-minutes."]}}